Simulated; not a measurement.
{"title": "Selective deposition: binding and first reactions of BuPO₃H₂ [butylphosphonic acid] on TiN(111), with a full layer of O in the places of the next N, and H on one O in three", "notation": "A star marks what is bound to the surface.", "series": [{"series": "Selective deposition: BuPO₃H₂ [butylphosphonic acid] on each surface", "what_changes": "the surface"}, {"series": "Selective deposition: each inhibitor on TiN(111), with a full layer of O in the places of the next N, and H on one O in three", "what_changes": "the inhibitor"}], "method": {"slab": "The slab was cut from the bulk crystal, with 7 atomic layers, of which 4 are Ti. The lowest 3 are held at the bulk's places. A held layer of O covers its back. For this record DFT relaxed all but the 48 held atoms of the slab's 112 (Ti₄₈N₃₆H₄O₂₄), in a periodic cell of 10.35 by 10.35 Å at 120° (0.93 nm²) that is 32.5 Å high.", "dft": "Plane-wave PAW DFT, with a cutoff of 540 eV (around which the plane waves fade out), a 3×3 mesh of k-points shifted from Γ by 0.5 and 0.5 of a step, Gaussian smearing of 0.2 eV and a dipole correction. Each gas is one molecule in a box, at the same cutoff. Structures were converged on r²SCAN+rVV10's own forces, to 0.03 eV/Å unless a doubt says otherwise, by our optimiser, in which a learned potential only chooses the next point. Each energy is then a single point with a search for lower electronic states, magnetic ones included. The values in optB88-vdW, rev-vdW-DF2 and RPBE are such single points on r²SCAN+rVV10's structures, and not those methods' own minima or saddles. RPBE has no dispersion term, so can put a state that dispersion binds, as it does a large adsorbed molecule, far too high.", "search_for_poses": "Poses of the whole molecule were proposed by the learned potential PET-MAD-S 1.6.0 and another learned potential, from 240 starts and by brief heating. DFT relaxed 6 of the lowest. The bound state is the lowest that stayed whole, of those and of the reactions' own starts, and a lower one may exist.", "search_for_reactions": "The sorts of reaction were chosen by rule, from the molecule's groups and the face's sites. Each was searched with the potential PET-MAD (PET-MAD-S 1.6, learned from r²SCAN without spin), with D3(BJ) added, from many docked starts at a few sites of each kind and from the lowest poses, by climbing from half-made bonds and by driving them. DFT followed the likeliest paths of the likeliest sorts, going by their tops and by how firmly their products are held. A product is its own path's, where one was joined, and a lower one may lie at another site. No barrier was searched for between the gas, the bound state and a path's own start. A lower path, or another reaction altogether, may exist.", "warnings": "The optimiser's points go through the program's interface for dynamics, which can warn of a trajectory's energy whenever the search jumps to an unrelated structure. A real change of electronic state at a given structure shows against its single point, and is then listed as a doubt.", "states": "All of these are r²SCAN+rVV10's, unless a key names another method. An atom's number is its place in the cell, and a bonded neighbour is any atom within about 1.3 times the sum of the covalent radii, which at a saddle can be a mere contact. An imaginary wavenumber is from DFT's curvature along a direction that the optimiser's model gave, so its size is a lower limit. Where a molecule has no bound empty level, its LUMO is a state of its box. The dipole is the whole cell's, and is positive where its positive end is on top. Positions are those of the molecule and the atoms that hold it, with the vacuum along +z."}, "known_errors": ["This method's transition states missed our check against measurements: r²SCAN+rVV10 put 18 of 19, mostly of small molecules on silicon and metals, lower against the gas than experiments do, and was off by 0.38 eV on average (76% of their mean size, or 3.7 decades in a rate at 250 °C), and rev-vdW-DF2 by 0.30 eV (59%). A second check judged r²SCAN+rVV10's mean errors by pass marks that we fixed beforehand. Its measurements are mostly of small molecules, and its desorptions mostly of weakly bound ones, near 200 K. The 55 free-energy barriers to desorption from metals were 22% off, mostly too high, which passes, but is no better than guessing one value for all (rev-vdW-DF2 was 30% off, mostly too low, and misses). Without Au and Ag r²SCAN+rVV10's error is 32%, which would miss. The 31 on bare oxides and graphite were 18% off, which passes (rev-vdW-DF2 was 29% off, and misses). The 20 prefactors of desorption were 1.5 decades off, mostly too high, which only just passes, but is no better than guessing one value for all. The 16 free-energy barriers to a first reaction on metals were 26% off, mostly too low, which misses (rev-vdW-DF2 was 26% off, mostly too low, and misses). The 14 free-energy barriers to a layer's decomposition on metals were 51% off, mostly too high, which misses, and is no better than guessing one value for all (rev-vdW-DF2 was 50% off, and misses). The worst was four times too high, in a perfect layer that left its fragments no free site, and 3 more layers gave no value. The 10 chances that a precursor reacts at a collision were 4.2 decades off, too high in 8, which misses, and is no better than guessing one value for all (rev-vdW-DF2 was 4.0 decades off, too high in 8, and misses). About half of those references are our estimates from the dose that saturates a face, whereas the calculation is for its best site. The 12 chances that H₂ or CH₄ reacts at a collision with a metal were 1.6 decades off, too high in 12, which passes (rev-vdW-DF2 was 1.0 decades off, too high in 10, and passes). The 43 full layers' densities were 27% off, which misses. On metals the outcome was right for 42 of 43 molecules that react on heating, and 18 of 27 that leave whole, which misses. Another 5 of its slowest cases hadn't ended. No rate was checked for a precursor of Mo, Ru or Hf, on a native oxide, or for any precursor on a layer.", "In r²SCAN+rVV10, 39 bound states moved by 0.02 eV on average (1% of the binding), and by 0.2 eV at most. The tops of 34 fastest reactions moved by 0.11 eV (11% of the barrier): four were lower by 0.1 to 0.5 eV, and three were higher, the worst by 0.8 and 1.2 eV. Once a slower reaction's top fell by 0.5 eV, which made it the fastest. Both searches share their potentials and their rules for sites, so they can miss the same path.", "Outside the rates, energies are electronic ones, extrapolated to no smearing, with no zero-point, thermal or entropy terms and no spin–orbit coupling. They hold for this slab and coverage, and the slab's size wasn't varied for this case.", "The face is one ideal slab, without steps, defects or impurities other than any that its description names, and it carries one such molecule in each cell.", "These are calculated steps on ideal slabs, and no forecast of whether or where a film grows, even where the methods agree. A rule that we built on such steps called 22 of 50 published cases of selective deposition rightly (44%), where always saying “no selectivity” gets 25.", "Our oxidised TiN ends in a closed, ordered layer, in which each O is bonded to three Ti, with no terminal OH or open Ti. In r²SCAN+rVV10 at 250 °C, eight inhibitors reacted 3 to 26 decades more slowly on it than on our amorphous TiO₂, so a real, disordered oxide on TiN may be far more reactive."], "doubts": ["The full, ordered layer is an idealised ending."], "binding": {"value": {"quantity": "adsorption energy, which is negative where it binds. With its sign turned it's the barrier to desorption, if none lies in the way of adsorption", "eV": {"r²SCAN+rVV10": -1.62, "optB88-vdW": -1.61, "rev-vdW-DF2": -1.5, "RPBE": -0.68}, "agreement": "The slab's 3 methods with dispersion agree on the sign, and span 0.12 eV, or 7% of r²SCAN+rVV10's value. RPBE, without dispersion, has the same sign as r²SCAN+rVV10."}, "relaxed_poses_above_the_lowest_in_r²SCAN+rVV10_eV": "0.00, 0.00, 0.01, 0.05, 0.05, 0.05. These are the relaxations' own energies, before any search for a lower magnetic state.", "held_by": "1 hydrogen bond between its O and the face's H and 2 hydrogen bonds between its H and the face's O", "shortest_distances_Å": {"its O to the face's H": 1.42, "its H to the face's O": 1.58}, "its_most_stretched_bond": "O–H, by 5%", "states": {"the surface alone": {"bonded_neighbours_Å": {"H89": "O88 0.96", "O95": "Ti80 1.97, Ti83 1.97, Ti75 1.97"}, "bader_charges_e": {"H89": 0.61, "O95": -1.23}, "work_function_eV": 3.53, "dipole_e_Å": 1.23}, "the free molecule": {"bonded_neighbours_Å": {"P117": "O118 1.47, O119 1.60, O120 1.60, C116 1.79", "O118": "P117 1.47", "H131": "O120 0.96"}, "bader_charges_e": {"P117": 3.63, "O118": -1.54, "H131": 0.61}, "homo_lumo_gap_eV": {"r²SCAN+rVV10": 6.79}}, "the bound molecule": {"bonded_neighbours_Å": {"H89": "O88 1.05", "O95": "Ti80 2.00, Ti75 2.00, Ti83 2.01", "P117": "O118 1.50, O119 1.57, O120 1.58, C116 1.78", "O118": "P117 1.50", "H131": "O120 1.01"}, "bader_charges_e": {"H89": 0.67, "O95": -1.28, "P117": 3.66, "O118": -1.52, "H131": 0.66, "sum over the atoms from the gas": -0.02}, "work_function_eV": 3.65, "dipole_e_Å": 1.17}}, "vibrations": {"method": "r²SCAN+rVV10, harmonic, with imaginary wavenumbers written as negative", "moving_atoms": "C4H12O5P", "zero_point_energy_less_the_reactants_eV": 0.01, "wavenumbers_per_cm": [3098, 3090, 3084, 3058, 3031, 3027, 3019, 3015, 3007, 2998, 2866, 2087, 1505, 1495, 1491, 1481, 1439, 1402, 1384, 1337, 1333, 1306, 1275, 1239, 1225, 1220, 1171, 1111, 1107, 1081, 1068, 1059, 1021, 973, 923, 903, 897, 859, 804, 783, 769, 727, 524, 520, 485, 461, 421, 419, 411, 399, 394, 386, 333, 300, 268, 249, 171, 149, 126, 117, 63, 57, 40, 37, 16, -9]}, "positions_Å": "Ti75 3.40 11.96 14.25; Ti80 0.90 10.39 14.23; Ti83 3.48 9.01 14.21; O88 5.17 11.94 15.35; H89 5.05 11.78 16.38; O95 2.59 10.45 15.29; C113 2.47 12.31 22.68; C114 3.31 11.17 22.12; C115 3.38 11.20 20.60; C116 4.24 10.07 20.03; P117 4.34 10.12 18.25; O118 4.79 11.45 17.74; O119 5.30 8.93 17.88; O120 2.89 9.74 17.75; H121 2.88 13.28 22.39; H122 1.44 12.26 22.31; H123 2.42 12.27 23.77; H124 2.90 10.21 22.44; H125 4.32 11.22 22.53; H126 2.37 11.13 20.18; H127 3.79 12.16 20.27; H128 5.26 10.13 20.41; H129 3.84 9.09 20.31; H130 5.34 8.85 16.88; H131 2.70 10.10 16.82"}, "reactions": [{"sort": "condensation of its O–H with the face's O–H group", "equation": "OH* + BuPO₃H₂ → O₂P(OH)Bu* + H₂O", "outcome": "DFT joined no sound path from the reactants to the product. Nor did it find a saddle near the proposed top.", "doubts": ["Some of these results are doubtful; see the notes after them."], "values": [{"quantity": "barrier, from the bound molecule to the constrained top", "eV": {"r²SCAN+rVV10": 2.41, "optB88-vdW": 2.38, "rev-vdW-DF2": 2.46, "RPBE": 3.04}, "agreement": "The slab's 3 methods with dispersion span 0.08 eV, or 3% of r²SCAN+rVV10's value."}, {"quantity": "energy of the constrained top, from the reactants apart", "eV": {"r²SCAN+rVV10": 0.79, "optB88-vdW": 0.77, "rev-vdW-DF2": 0.96, "RPBE": 2.36}, "agreement": "The slab's 3 methods with dispersion agree on the sign, and span 0.19 eV, or 24% of r²SCAN+rVV10's value. RPBE, without dispersion, has the same sign as r²SCAN+rVV10."}, {"quantity": "reaction energy with the by-product in the gas, from the reactants apart", "eV": {"r²SCAN+rVV10": -0.47, "optB88-vdW": -0.61, "rev-vdW-DF2": -0.42, "RPBE": 0.62}, "agreement": "The slab's 3 methods with dispersion agree on the sign, and span 0.19 eV, or 40% of r²SCAN+rVV10's value. RPBE, without dispersion, has the opposite sign to r²SCAN+rVV10."}], "states": [{"state": "the constrained top", "lengths_Å": {"H130–O85": 1.05, "Ti76–O118": 1.98, "O119–H130": 1.47, "Ti73–O85": 2.32, "Ti76–O85": 3.2, "Ti77–O85": 2.2}, "bonded_neighbours_Å": {"Ti73": "O98 1.96, O99 1.98, O85 2.32, N70 2.12, N61 2.13, N72 2.17", "Ti76": "O118 1.98, O100 2.01, O90 2.02, N63 2.13, N72 2.18, N64 2.20", "Ti77": "O91 1.96, O87 2.01, O85 2.20, N65 2.11, N61 2.12, N64 2.16", "O85": "H86 0.97, H130 1.05, Ti77 2.20, Ti73 2.32", "O118": "P117 1.53, Ti76 1.98", "O119": "P117 1.50", "H130": "O85 1.05"}, "bader_charges_e": {"Ti73": 1.91, "Ti76": 1.93, "Ti77": 1.91, "O85": -1.27, "O118": -1.49, "O119": -1.51, "H130": 0.66}, "work_function_eV": 4.21, "dipole_e_Å": 0.88}, {"state": "the surface after the step", "is": "a minimum", "lengths_Å": {"Ti82–O120": 2.2}, "bonded_neighbours_Å": {"Ti79": "O90 1.96, O91 1.96, O120 2.20, N64 2.05, N66 2.12, N67 2.13", "Ti82": "O98 1.97, O92 1.97, O120 2.20, N69 2.05, N66 2.11, N70 2.11", "Ti83": "O99 1.98, O95 2.01, O120 2.18, N71 2.04, N70 2.09, N67 2.11", "O120": "P117 1.67, Ti83 2.18, Ti82 2.20, Ti79 2.20"}, "bader_charges_e": {"Ti79": 1.99, "Ti82": 1.98, "Ti83": 1.96, "O120": -1.52}, "work_function_eV": 4.37, "dipole_e_Å": 0.8, "other_bonds_since_the_reactants": "Ti79–O120 and Ti83–O120 formed"}], "positions_Å": {"the constrained top": "N61 6.91 8.95 13.10; N63 9.48 4.49 13.08; N64 9.45 7.44 13.13; N65 9.47 10.44 13.07; N70 4.34 7.47 13.07; N72 6.93 5.99 13.13; Ti73 6.01 7.50 14.38; Ti76 8.65 5.89 14.46; Ti77 8.61 9.02 14.35; Ti79 11.14 7.49 14.25; Ti82 3.49 5.93 14.23; Ti83 3.48 9.03 14.23; O85 7.37 8.35 16.05; H86 6.91 9.17 16.29; O87 7.72 10.60 15.23; O90 10.51 5.95 15.25; O91 10.34 8.96 15.27; O93 2.60 7.48 15.38; H94 2.62 7.51 16.34; O98 5.18 5.98 15.27; O99 5.11 9.04 15.25; O100 7.68 4.27 15.18; C113 6.65 1.56 18.52; C114 6.62 3.03 18.89; C115 7.88 3.79 18.48; C116 7.84 5.26 18.89; P117 8.77 6.36 17.83; O118 8.30 6.16 16.39; O119 8.57 7.80 18.20; O120 10.28 5.86 17.91; H121 6.86 1.43 17.45; H122 7.45 1.04 19.06; H123 5.71 1.05 18.75; H124 6.46 3.14 19.97; H125 5.75 3.53 18.42; H126 8.76 3.31 18.91; H127 7.97 3.72 17.39; H128 6.82 5.65 18.84; H129 8.17 5.41 19.92; H130 7.89 8.11 16.93; H131 10.63 5.86 16.99", "the surface after the step": "N61 6.91 8.95 13.07; N63 9.49 4.47 13.06; N64 9.48 7.47 13.07; N65 9.49 10.46 13.06; N70 4.30 7.46 13.07; N72 6.90 5.98 13.06; Ti73 5.96 7.47 14.25; Ti76 8.66 5.90 14.24; Ti77 8.67 9.03 14.25; Ti79 11.13 7.46 14.28; Ti82 3.48 5.92 14.26; Ti83 3.49 9.00 14.23; O85 7.77 7.46 15.38; H86 7.83 7.45 16.35; O87 7.76 10.45 15.26; O90 10.33 5.95 15.23; O91 10.35 8.97 15.26; O98 5.18 5.97 15.25; O99 5.18 8.96 15.27; O100 7.75 4.48 15.26; C113 5.09 3.23 18.72; C114 5.21 4.72 18.42; C115 3.85 5.36 18.15; C116 3.94 6.86 17.90; P117 2.45 7.57 17.18; O118 1.21 6.94 17.62; O119 2.60 9.11 17.49; O120 2.60 7.49 15.52; H121 4.62 3.06 19.69; H122 4.44 2.71 18.00; H123 6.06 2.72 18.74; H124 5.85 4.88 17.55; H125 5.70 5.22 19.26; H126 3.39 4.86 17.29; H127 3.17 5.18 18.99; H128 4.08 7.41 18.84; H129 4.78 7.12 17.26; H130 2.54 9.73 16.71"}, "notes_on_the_results": {"doubts": ["Its top is no saddle, but a structure on the way that stands in for one, so it's rough."]}}], "rates": {"about": "Rates are by transition-state theory, from each named method's energies on r²SCAN+rVV10's structures, with a value for each temperature. The spread is the range of the methods' logarithms. rev-vdW-DF2 and optB88-vdW are close kin, so their agreement shows little. Gases are ideal, with their translation, rigid rotation, symmetry number and spin. Calculated vibrations are r²SCAN+rVV10's harmonic ones, of the whole molecule and of the surface's light atoms that it engages. A small imaginary one counts as real, and any under 50 cm⁻¹ is raised to that. Estimated vibrations come from a rule of ours, which turns a gas's rigid motions into soft vibrations and is fitted to calculated ones, so their prefactors are only typical ones. On 919 calculated states, most of them outside that fit, it misses the free energy's thermal part by 12% on average (about 13-fold in a rate at 280 °C), and by far more with bulky ligands, so it's shifted to match a like calculated state where there is one. Every site is taken to cover 0.2 nm², to match the calculated one, to ignore its neighbours and to trap each molecule that strikes it while it's empty. Desorption follows from that by detailed balance. “At once” marks a constant over kT/h, about 10¹³ s⁻¹, where this theory fails and no spread is given. A reaction's rate is how fast an unreacted site is converted for good, if that were its only reaction. A product can fall back until its by-product leaves, or until a further step uses it up, which is assumed to take a second. Only the time that a site spends unreacted is counted, so a rate can exceed that step's. The rate includes the wait for a molecule, so it can't exceed the collisions, and methods that all reach that limit may still differ on the barrier. Tunnelling, other conformers and a weakly bound molecule's free gliding are left out, so the spread isn't the whole error. These are single steps on an ideal face, and not rates of growth.", "celsius": [150, 250, 350, 450], "gas_pressure_Pa": 10, "log10_collisions_with_a_site_per_second": [4.3, 4.3, 4.3, 4.2], "the_whole_molecule": {"vibrations": "calculated", "entropy_of_adsorption_J_per_mol_K_at_250_C_and_1_bar": -224, "desorption": {"log10_prefactor_per_second_at_250_C": 19.8, "arrhenius_activation_energy_eV_at_250_C": {"r²SCAN+rVV10": 1.61, "rev-vdW-DF2": 1.49, "optB88-vdW": 1.6}, "log10_rate_constant_per_second": {"r²SCAN+rVV10": [0.6, 4.3, 6.8, 8.5], "rev-vdW-DF2": [2.0, 5.4, 7.7, 9.4], "optB88-vdW": [0.7, 4.4, 6.8, 8.6], "spread": [1.4, 1.1, 0.9, 0.9]}}, "log10_share_of_sites_taken_if_it_did_not_react": {"r²SCAN+rVV10": [0.0, -0.3, -2.5, -4.3], "rev-vdW-DF2": [0.0, -1.1, -3.5, -5.1], "optB88-vdW": [0.0, -0.3, -2.6, -4.4], "spread": [0.0, 0.8, 1.0, 0.8]}}, "reactions": [{"equation": "OH* + BuPO₃H₂ → O₂P(OH)Bu* + H₂O", "note": "A constrained structure stands in for its transition state, so its rate is rough.", "vibrations": "calculated and estimated", "over_its_transition_state_from_the_bound_molecule": {"arrhenius_activation_energy_eV_at_250_C": {"r²SCAN+rVV10": 2.46, "rev-vdW-DF2": 2.51, "optB88-vdW": 2.43}, "log10_rate_constant_per_second": {"rev-vdW-DF2": [-12.9, -9.0, -6.2], "optB88-vdW": [-17.7, -12.2, -8.4, -5.7]}}, "log10_chance_that_a_colliding_molecule_reacts_before_it_leaves": {"rev-vdW-DF2": [-20.6, -18.3, -15.6], "optB88-vdW": [-18.4, -16.5, -15.2, -14.3]}, "log10_rate_per_site_per_second": {"rev-vdW-DF2": [-14.0, -12.5, -11.3], "optB88-vdW": [-17.7, -12.5, -11.0, -10.0]}}]}, "run_times": ["placing of the adsorbate's starts, by geometry alone: 4 s on 4 vCPUs (Intel Xeon).", "relaxations with a learned potential, and not DFT, 2 runs (131 atoms): 2 to 43 s each on one shared H100.", "anneals by molecular dynamics, and relaxations with a learned potential, and not DFT, 2 runs (128 to 131 atoms): 40 to 60 s each on one shared H100.", "search for poses with the learned potential PET-MAD-S 1.6.0 and D3 (131 atoms): 1,032 s on 16 vCPUs (Intel Xeon).", "r²SCAN+rVV10 relaxation, with the learned potential PET-MAD choosing the steps, 10 runs (112 to 131 atoms): 139 to 549 s each on 16 vCPUs (AMD EPYC).", "r²SCAN+rVV10 single point, with a search for lower electronic states, 6 runs (112 to 131 atoms): 655 to 1,639 s each on 16 vCPUs (AMD EPYC).", "r²SCAN+rVV10 relaxation of a molecule in the DFT code, with the learned potential PET-MAD choosing the steps, 2 runs (3 to 19 atoms): 13 to 27 s each on 8 vCPUs (AMD EPYC).", "r²SCAN+rVV10 single point of a molecule in the DFT code, with a search for lower electronic states, 2 runs (3 to 19 atoms): 21 to 38 s each on 8 vCPUs (AMD EPYC, Intel Xeon).", "search for the step's paths with the learned potential PET-MAD and D3(BJ) (131 atoms): 6,658 s on 16 vCPUs (AMD EPYC).", "r²SCAN+rVV10 search for saddles and their ends in the DFT code, with the learned potential PET-MAD choosing the steps (131 atoms): 54,051 s on 16 vCPUs (AMD EPYC).", "search for the lowest product with the learned potential PET-MAD and D3(BJ) (131 atoms): 501 s on 16 vCPUs (AMD EPYC).", "r²SCAN+rVV10 search near a path's top in the DFT code, with the learned potential PET-MAD choosing the steps (131 atoms): 1,093 s on 16 vCPUs (AMD EPYC).", "rev-vdW-DF2 single point, with a search for lower electronic states, 4 runs (112 to 131 atoms): 385 to 557 s each on 16 vCPUs (AMD EPYC).", "optB88-vdW single point, with a search for lower electronic states, 4 runs (112 to 131 atoms): 299 to 513 s each on 16 vCPUs (AMD EPYC).", "RPBE single point, with a search for lower electronic states, 4 runs (112 to 131 atoms): 316 to 617 s each on 16 vCPUs (AMD EPYC).", "rev-vdW-DF2 single point of a molecule in the DFT code, with a search for lower electronic states, 2 runs (3 to 19 atoms): 16 to 21 s each on 8 vCPUs (AMD EPYC, Intel Xeon).", "optB88-vdW single point of a molecule in the DFT code, with a search for lower electronic states, 2 runs (3 to 19 atoms): 15 to 32 s each on 8 vCPUs (AMD EPYC, Intel Xeon).", "RPBE single point of a molecule in the DFT code, with a search for lower electronic states, 2 runs (3 to 19 atoms): 9 to 16 s each on 8 vCPUs (AMD EPYC, Intel Xeon).", "r²SCAN+rVV10 force constants by finite differences in the DFT code, 6 runs (112 to 131 atoms): 1,050 to 8,250 s each on 16 vCPUs (AMD EPYC, Intel Xeon).", "r²SCAN+rVV10 force constants by finite differences in the DFT code, 2 runs (3 to 19 atoms): 47 to 606 s each on 8 vCPUs (AMD EPYC)."]}